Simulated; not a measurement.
{"material": "amorphous SiO₂/largely crystalline HfO₂ with an oxide layer of 75% La and 25% Tc", "family": "dipole layers between amorphous silica and largely crystalline hafnia", "design": {"dopant": "La", "codopant": "Tc", "share": 25}, "added_cations_1e14_per_cm2": {"La": 5.44, "Tc": 1.81}, "method": "Learned potentials made this structure. NEP89 quenched the two films, and PET-MAD relaxed them, and then, with every mass set to 25 u, melted the middle of the stack at 5000 K, held it at 3200 K for 4.5 ps, cooled it to 1400 K in 9 ps and then to 100 K, and relaxed it. r²SCAN at 500 eV (PAW, Γ point, dipole correction) then relaxed it for up to 12 steps, towards 0.12 eV/Å. Atoms tagged 0 stayed where the potentials put them, and those tagged 2 moved as one body. The undoped stacks' and crystalline oxides' values were calculated beforehand in the DFT code, with the same PAW files. A threshold shift is the vacuum step of a blank, which is the same stack with a layer of HfO₂, less this stack's. In trials with Tc alone, no chain of bonds joined the silica to the hafnia in 8 of 11 cells. The shift of such a cell is that of two separate faces with the oxide between them, and not of a bonded gate stack.", "check_against_measurements": "This method missed its check: for six elements, differences between mean shifts were 0.32 V off, where 0.25 was allowed and predicting no change gives 0.44. That supports a large change's direction, and not its size. The other quantities are unchecked. No measured shift was compared for Tc.", "limits": "There is no silicon channel, gate metal or fixed charge, and the layer was put at the interface by hand. The potentials have no explicit long-range electrostatics. PET-MAD's energies favour large dipoles more than r²SCAN's do, so it probably exaggerates differences between layers. The slab's free faces can set its gap. The melt's height is fixed by an assumed volume for each oxide, which the added thickness mostly repeats.", "note": "This is one small glass. Its step scatters from glass to glass by 0.6 to 1.2 V, depending on the layer, so only the mean of many is a prediction. A state's shares are as the DFT code divides it among the atoms, and another division would give other shares.", "zero_of_the_shifts": "The blank only adds HfO₂ to HfO₂, which should shift nothing, yet its vacuum step lies 0.26 ± 0.05 V from that of the stack with no layer, for an unknown cause. So the zero of these shifts is unsure by about that much, and those from the blank were mostly more negative than the measured ones.", "threshold_shift_of_all_cells_V": {"mean": -0.511, "standard_error": 0.071, "cells": 113, "mean_from_the_stack_with_no_layer": -0.247}, "r2SCAN": {"vacuum_step_hafnia_less_silica_eV": 0.269, "slab_gap_eV": 0.591, "highest_filled_state_shares": {"O": 0.95, "Si": 0.0, "Hf": 0.05, "La": 0.0, "Tc": 0.0}, "lowest_empty_state_shares": {"O": 0.48, "Si": 0.01, "Hf": 0.01, "La": 0.01, "Tc": 0.5}, "threshold_shift_V": -0.723, "largest_force_left_eV_per_angstrom": 0.09, "dopants": {"La": {"effective_coordination_number": 5.93, "oxygen_bond_angstrom": 2.458, "share_of_its_oxygens_on_Si": 0.32, "share_of_its_oxygens_on_Hf": 0.54}, "Tc": {"effective_coordination_number": 4.22, "oxygen_bond_angstrom": 1.753, "share_of_its_oxygens_on_Si": 0.22, "share_of_its_oxygens_on_Hf": 0.22}}, "Si_O_Si_bridges": 43, "oxygens_on_one_Si": 10, "O_O_bonds": 0}, "structure_from_the_learned_potentials": {"cell_angstrom": [10.5, 10.5, 31.0], "elements": "O O Si Si Si O O O Si O O Si O O Si O Si O Si Si O O O O O Si O Si O O O O Si O Si Si O O Si O O O O Si O O O O O O Si O O Si O O O O O O Si O Si O Si Si O O O Si Si O O O O O O O Hf O O Hf O Hf O Hf Hf O Hf O Hf Hf O O Hf O O O Hf O O O O O O Hf O O Hf O O Hf O O Hf O Hf O Hf O Hf Hf Hf O Hf O Hf O O O Hf O O O O O O O O O Hf O O Hf O O O O O La O O O O La O Tc Tc O O La O La La O La O O", "tags": "111000111001100110111010000111100000001000100111101011110011111010111000221111211121221112211211222122211221112111112111122122111212121122111112111111111111111111111111", "positions_angstrom": [[6.004, 0.302, 11.386], [9.683, 0.422, 11.122], [1.315, 6.554, 11.303], [5.177, 0.056, 7.147], [10.236, 8.836, 7.533], [8.065, 0.122, 8.846], [4.478, 3.754, 11.115], [1.963, 10.281, 10.547], [7.211, 4.975, 12.158], [1.141, 4.42, 7.926], [4.697, 5.555, 5.966], [2.871, 3.921, 10.919], [4.801, 8.068, 15.263], [2.021, 5.082, 5.562], [1.091, 3.98, 6.36], [2.102, 7.873, 11.866], [5.309, 10.298, 12.83], [6.965, 6.523, 7.11], [9.049, 9.943, 9.996], [5.614, 3.945, 9.84], [1.303, 6.491, 9.692], [5.476, 10.496, 8.71], [8.384, 6.702, 9.553], [4.266, 1.364, 6.748], [8.49, 2.088, 7.117], [3.159, 6.142, 6.092], [2.283, 10.496, 5.776], [5.511, 0.974, 9.998], [2.036, 5.112, 11.745], [1.939, 2.569, 10.705], [6.32, 9.21, 13.476], [9.384, 10.019, 6.737], [2.674, 8.983, 6.29], [4.204, 9.258, 6.867], [2.622, 1.268, 6.76], [8.585, 3.684, 6.773], [8.774, 4.814, 7.954], [2.877, 6.382, 7.679], [2.438, 1.192, 9.911], [6.706, 0.15, 6.54], [2.934, 7.616, 5.408], [1.292, 8.655, 7.122], [1.111, 10.112, 12.906], [8.154, 0.487, 7.268], [1.854, 2.555, 6.182], [8.411, 8.794, 10.952], [3.105, 4.525, 9.444], [9.739, 5.196, 21.805], [6.654, 4.851, 10.65], [9.471, 7.399, 7.34], [3.247, 5.941, 17.356], [7.084, 4.106, 6.182], [8.403, 3.858, 12.209], [10.114, 0.401, 12.715], [6.17, 2.422, 9.61], [7.843, 6.526, 12.138], [10.009, 3.853, 5.927], [5.543, 4.683, 8.33], [3.777, 9.748, 12.483], [10.257, 6.858, 11.631], [8.77, 7.222, 11.017], [2.785, 7.331, 16.663], [2.299, 9.506, 11.92], [2.164, 1.002, 8.32], [9.223, 3.225, 13.449], [2.068, 5.464, 8.742], [10.27, 4.405, 13.891], [3.974, 1.311, 10.242], [9.278, 10.154, 13.861], [8.352, 6.4, 7.972], [6.032, 5.204, 6.856], [10.206, 9.215, 9.113], [9.368, 3.3, 23.947], [1.862, 10.161, 23.328], [9.956, 1.774, 21.984], [9.367, 7.19, 15.094], [5.186, 10.426, 16.651], [2.272, 4.873, 21.613], [3.305, 8.561, 23.777], [5.9, 9.256, 21.029], [7.621, 3.682, 21.778], [8.916, 7.323, 17.095], [9.946, 8.645, 25.592], [5.94, 3.562, 22.891], [1.893, 1.566, 25.253], [3.074, 1.525, 23.59], [7.611, 3.509, 16.578], [4.952, 5.656, 22.774], [7.405, 2.446, 20.201], [4.122, 3.343, 23.743], [8.679, 1.382, 23.743], [9.273, 10.313, 21.109], [0.554, 10.378, 20.109], [6.803, 4.717, 24.488], [5.968, 10.481, 22.741], [3.398, 2.93, 18.57], [9.759, 6.995, 23.706], [7.205, 7.708, 25.518], [5.93, 6.581, 24.567], [0.518, 3.317, 19.718], [9.873, 10.136, 23.452], [1.497, 3.517, 23.454], [1.974, 8.613, 25.407], [6.786, 2.114, 23.912], [7.334, 3.816, 18.66], [0.619, 6.887, 25.167], [1.716, 6.777, 23.468], [2.451, 1.609, 21.624], [2.457, 6.549, 20.667], [4.516, 6.496, 20.251], [1.885, 4.992, 25.476], [4.109, 1.972, 20.178], [8.59, 8.581, 21.928], [5.865, 2.802, 16.216], [5.818, 7.312, 21.57], [4.557, 8.439, 18.162], [8.712, 5.205, 23.708], [0.767, 7.574, 20.627], [0.386, 3.548, 21.675], [1.411, 1.973, 17.102], [9.313, 7.093, 20.528], [3.016, 5.138, 23.768], [0.505, 3.349, 25.148], [3.464, 0.104, 19.753], [8.375, 8.504, 24.113], [9.888, 1.384, 25.435], [2.17, 10.103, 21.101], [7.119, 6.506, 20.196], [10.36, 8.828, 16.909], [7.372, 10.298, 24.111], [1.579, 3.646, 18.123], [9.909, 5.175, 25.488], [8.672, 1.064, 19.51], [5.389, 8.353, 23.33], [7.333, 6.752, 23.024], [3.158, 8.338, 21.729], [3.934, 6.728, 24.828], [4.3, 10.485, 24.015], [9.494, 6.361, 18.722], [7.594, 0.82, 21.746], [5.867, 5.203, 19.261], [4.983, 1.644, 22.066], [7.413, 8.592, 16.772], [0.68, 10.234, 25.041], [7.725, 5.564, 16.439], [10.186, 1.989, 13.03], [0.251, 4.433, 16.495], [2.69, 9.9, 16.117], [8.778, 8.918, 19.482], [7.009, 7.043, 14.515], [2.15, 3.214, 14.446], [6.325, 5.095, 13.463], [2.345, 5.702, 18.74], [5.199, 0.973, 13.944], [7.278, 0.461, 15.124], [4.817, 5.677, 17.637], [4.107, 8.921, 16.563], [1.223, 4.55, 15.0], [1.701, 6.107, 14.467], [8.245, 2.848, 14.653], [6.629, 9.737, 18.802], [5.341, 3.742, 20.54], [3.823, 1.934, 16.114], [10.287, 0.474, 17.872], [2.749, 4.632, 16.467], [0.69, 8.417, 14.911], [5.886, 1.384, 19.413], [8.38, 1.556, 16.895]]}, "structure_after_r2SCAN": {"cell_angstrom": [10.5, 10.5, 31.0], "elements": "O O Si Si Si O O O Si O O Si O O Si O Si O Si Si O O O O O Si O Si O O O O Si O Si Si O O Si O O O O Si O O O O O O Si O O Si O O O O O O Si O Si O Si Si O O O Si Si O O O O O O O Hf O O Hf O Hf O Hf Hf O Hf O Hf Hf O O Hf O O O Hf O O O O O O Hf O O Hf O O Hf O O Hf O Hf O Hf O Hf Hf Hf O Hf O Hf O O O Hf O O O O O O O O O Hf O O Hf O O O O O La O O O O La O Tc Tc O O La O La La O La O O", "tags": "111000111001100110111010000111100000001000100111101011110011111010111000221111211121221112211211222122211221112111112111122122111212121122111112111111111111111111111111", "positions_angstrom": [[5.983, 0.307, 11.369], [9.678, 0.425, 11.095], [1.27, 6.558, 11.28], [5.177, 0.056, 7.147], [10.236, 8.836, 7.533], [8.065, 0.122, 8.846], [4.432, 3.722, 11.136], [1.95, 10.265, 10.517], [7.132, 5.007, 12.149], [1.141, 4.42, 7.926], [4.697, 5.555, 5.966], [2.834, 3.909, 10.919], [4.583, 8.108, 15.071], [2.021, 5.082, 5.562], [1.091, 3.98, 6.36], [2.028, 7.884, 11.862], [5.258, 10.335, 12.8], [6.965, 6.523, 7.11], [9.043, 9.935, 9.988], [5.561, 3.959, 9.847], [1.299, 6.507, 9.67], [5.476, 10.496, 8.71], [8.345, 6.698, 9.551], [4.266, 1.364, 6.748], [8.49, 2.088, 7.117], [3.159, 6.142, 6.092], [2.283, 10.496, 5.776], [5.493, 0.989, 9.99], [1.985, 5.112, 11.71], [1.904, 2.56, 10.695], [6.278, 9.308, 13.517], [9.384, 10.019, 6.737], [2.674, 8.983, 6.29], [4.204, 9.258, 6.867], [2.622, 1.268, 6.76], [8.585, 3.684, 6.773], [8.774, 4.814, 7.954], [2.877, 6.382, 7.679], [2.419, 1.188, 9.909], [6.706, 0.15, 6.54], [2.934, 7.616, 5.408], [1.292, 8.655, 7.122], [1.1, 10.16, 12.884], [8.154, 0.487, 7.268], [1.854, 2.555, 6.182], [8.396, 8.794, 10.945], [3.101, 4.523, 9.446], [9.637, 4.836, 21.519], [6.526, 4.94, 10.655], [9.471, 7.399, 7.34], [3.13, 5.93, 17.127], [7.084, 4.106, 6.182], [8.334, 3.885, 12.069], [10.11, 0.438, 12.68], [6.148, 2.443, 9.624], [7.783, 6.547, 12.151], [10.009, 3.853, 5.927], [5.543, 4.683, 8.33], [3.755, 9.726, 12.441], [10.207, 6.823, 11.606], [8.717, 7.214, 11.021], [2.601, 7.293, 16.444], [2.266, 9.508, 11.902], [2.164, 1.002, 8.32], [9.147, 3.24, 13.3], [2.068, 5.464, 8.742], [10.192, 4.441, 13.751], [3.955, 1.313, 10.224], [9.254, 10.223, 13.826], [8.352, 6.4, 7.972], [6.032, 5.204, 6.856], [10.206, 9.215, 9.113], [9.199, 2.979, 23.692], [1.693, 9.84, 23.073], [9.758, 1.455, 21.676], [9.261, 7.211, 15.157], [5.015, 10.402, 16.478], [2.102, 4.543, 21.287], [3.136, 8.24, 23.522], [5.709, 8.956, 20.796], [7.507, 3.377, 21.612], [8.858, 7.426, 17.227], [9.778, 8.324, 25.337], [5.77, 3.267, 22.659], [1.724, 1.245, 24.998], [2.905, 1.204, 23.335], [7.618, 3.548, 16.48], [4.773, 5.358, 22.531], [7.269, 2.184, 20.007], [3.953, 3.022, 23.488], [8.51, 1.061, 23.488], [9.075, 9.977, 20.836], [0.359, 10.049, 19.879], [6.634, 4.396, 24.233], [5.788, 10.19, 22.518], [3.39, 2.961, 18.415], [9.59, 6.674, 23.451], [7.036, 7.387, 25.263], [5.761, 6.26, 24.312], [0.442, 2.883, 19.387], [9.704, 9.815, 23.197], [1.328, 3.196, 23.199], [1.805, 8.292, 25.152], [6.576, 1.749, 23.62], [7.222, 3.608, 18.521], [0.45, 6.566, 24.912], [1.547, 6.456, 23.213], [2.204, 1.375, 21.381], [2.278, 6.305, 20.491], [4.336, 6.206, 20.041], [1.716, 4.671, 25.221], [3.938, 1.763, 19.966], [8.414, 8.25, 21.631], [5.915, 2.721, 16.098], [5.667, 7.012, 21.333], [4.313, 8.367, 17.946], [8.544, 4.884, 23.453], [0.581, 7.302, 20.446], [0.292, 3.163, 21.396], [1.486, 2.04, 16.768], [9.179, 6.661, 20.376], [2.847, 4.816, 23.513], [0.336, 3.028, 24.893], [3.208, -0.05, 19.456], [8.206, 8.183, 23.858], [9.72, 1.063, 25.18], [1.992, 9.848, 20.846], [6.944, 6.154, 19.962], [10.261, 8.906, 16.889], [7.203, 9.977, 23.856], [1.563, 3.595, 17.953], [9.74, 4.854, 25.233], [8.441, 0.693, 19.23], [5.22, 8.031, 23.075], [7.177, 6.43, 22.768], [2.986, 8.085, 21.466], [3.766, 6.407, 24.573], [4.132, 10.164, 23.76], [9.473, 6.049, 18.545], [7.414, 0.504, 21.479], [5.656, 4.925, 19.042], [4.735, 1.303, 21.816], [7.247, 8.57, 16.597], [0.512, 9.913, 24.786], [7.601, 5.575, 16.434], [10.169, 2.041, 12.933], [0.243, 4.464, 16.313], [2.461, 9.848, 15.969], [8.546, 8.457, 19.135], [6.909, 7.03, 14.615], [2.104, 3.311, 14.145], [6.278, 5.056, 13.472], [2.194, 5.629, 18.479], [5.071, 1.056, 13.853], [7.255, 0.512, 15.084], [4.694, 5.667, 17.416], [3.924, 8.972, 16.381], [1.155, 4.582, 14.808], [1.611, 6.144, 14.307], [8.176, 2.894, 14.5], [6.432, 9.532, 18.64], [5.249, 3.456, 20.403], [3.81, 2.088, 15.752], [10.332, 0.6, 17.745], [2.714, 4.61, 16.187], [0.546, 8.412, 14.871], [5.711, 1.18, 19.2], [8.535, 1.681, 16.716]]}, "run_times": ["melt and quench of 2 cells with the learned potential PET-MAD, 64 runs (168 atoms): 2,134 to 11,784 s each on 4 vCPUs (AMD EPYC, Intel Xeon).", "r²SCAN relaxation, 128 runs (168 atoms): 155 to 1,141 s each on 16 vCPUs (AMD EPYC, Intel Xeon).", "HSE06 single point, 4 runs (168 atoms): 984 to 2,833 s each on 16 vCPUs (AMD EPYC, Intel Xeon)."]}